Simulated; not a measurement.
{"formula": "SrAu4As2", "space_group": "P4_2/mnm", "property": "Bader charges", "method": {"name": "r²SCAN, with Bader's analysis of the density", "program": "our DFT code", "known_error": "In our tests on over 100 crystals, our DFT code's and VASP's mean charges of an element differed by 0.01 e in the median, and by about 0.3 e at most, in perchlorates, where our DFT code's match a calculation with all the electrons."}, "notes": ["A Bader charge is not an oxidation state: in a salt it's usually smaller, and in an alloy it also counts how the atoms share the space.", "Our own script averages the atoms' charges, and gives any maximum of the density on a bond between two like atoms of a non-metal or metalloid to those atoms.", "Electrons between the atoms, as in an electride, count as an atom's unless the density has a maximum there.", "The values leave out spin–orbit coupling."], "values": {"mean_charges_e": {"Sr": 1.47, "Au": -0.26, "As": -0.22}, "mean_basin_volumes_Å3": {"Sr": 18.5, "Au": 21.7, "As": 19.9}}, "structure": {"cell": {"a": 8.192, "c": 4.328}, "sites": [["Sr", "2a", 0, 0, 0], ["Au", "8i", 0.1762, 0.5704, 0], ["As", "4f", 0.2722, 0.2722, 0]], "relaxed_in": "r²SCAN", "starting_structure": "a calculated one from the Alexandria database"}, "ground_state": {"method": "r²SCAN", "program": "our DFT code", "energy_above_hull_meV_per_atom": 106, "magnetic_order": "none"}, "run_times": {"this_property": ["Our DFT code, r²SCAN single point with Bader charges (14 atoms, 300 k-points): 53 s on 4 vCPUs (Intel Xeon)."]}}